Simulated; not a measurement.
{"property": "core-level binding energies and their shifts (XPS)", "surface": "bare wurtzite ZnO(10-10)", "species": "The face's own top atoms, with nothing added.", "structure_from": "r²SCAN+rVV10 in our DFT code relaxed it.", "series": ["Core levels of the bare nonpolar faces of hexagonal semiconductors, changing the compound", "Core levels of bare oxides, changing the oxide", "Core levels of wurtzite ZnO(10-10), changing how the surface is ended"], "slab": "The slab was cut from the bulk crystal, with 4 bilayers, of which the lowest 2 are held. Its back is bare and relaxed. Here its cell has 64 Zn and 64 O in all, on 1.34 nm².", "definition": "A binding energy is the energy that takes one electron out of that atom's core shell, with the other electrons relaxed and the nuclei held, as in the main line of an X-ray photoelectron spectrum (XPS). It counts from the clean face's vacuum level, with the substrate's own lines held where they are on the clean face, as spectra are aligned in practice. A measured spectrum counts from the sample's Fermi level, and so lies several eV lower, so it's the distances between the lines here, the substrate's included, that compare with one. A shift is this line less the other, so that a positive one is a higher binding energy. Its initial-state part is the change in the depth of the shell's Kohn–Sham level without a hole, and its final-state part is the rest, which is negative where the hole is better screened. Satellites, multiplets and vibrations are left out.", "method": "Plane-wave PAW DFT in VASP 6.6.1, in r²SCAN, HSE06 and PBEsol, all on that one structure, with a cutoff of 450 eV, real-space projectors, Gaussian smearing of 0.05 eV, the Γ point, and the Coulomb kernel cut off across the vacuum. The PAW files are Zn and O. Each energy is the difference of two self-consistent total energies, with and without the hole (ΔSCF). The hole is spherical and has no spin, and the rest of the core is frozen. The runs have no spin. The electron leaves the slab. Our own classical correction turns the thin slab, with a hole in every cell, into a thick solid with one hole. It treats the hole as a charge in a layered dielectric (after Komsa and Pasquarello, Phys. Rev. Lett. 110, 095505, 2013), whose permittivity is the slab's own answer to a field in r²SCAN. With a hole the bands' fillings are held, with few or no empty bands, so VASP's warnings of too few bands and of their order are expected. The energy is minimised until a step gains under 3 meV, or for at most 16 steps (twice, if those still gain over 30), in PBEsol from the ground state's orbitals, and then in each other functional from the last one's. That aims at the state which grows out of the ground state, though where the hole pulls an empty level down, electrons can drift into it. Charges are Bader's, from critic2, and count the hole's own. They're only a rough guide to a shift, since a hole makes its atom's basin swell, and the border between two atoms of one element moves easily. A bond here is a distance within about 0.4 Å of the sum of two covalent radii.", "scale": "The calculation gives only differences, so each functional is made to match one measured line of each element, which no shift depends on: O 1s at 539.9 eV in H2O gas (as given by Ozaki et al., 2016); Zn 2p3/2 at 1021.8 eV from the Fermi level in zinc (as given by the X-Ray Data Booklet), with HSE06 made to match r²SCAN on ZnMe2 gas instead. ", "known_errors": "Our lab check was on OH, water and small molecules on oxides, half of them on TiO₂. r²SCAN missed 14 measured shifts between two lines of one element in one sample by 0.30 eV on average, or 11% of their mean size (HSE06 by 0.31 eV and PBEsol by 0.29 eV), and by 1.1 at most, and had the right sign in 14 of the 14 of 0.2 eV or more. It missed 4 distances between lines of unlike elements by 0.34 eV on average, or 0.16% (HSE06 by 0.26 eV and PBEsol by 0.53 eV), and by 0.5 at most. That met our own marks. The scale of Zn is set in a metallic crystal, and carries over to other materials less well. On such scales r²SCAN's binding energies of gases were off from measurements by -0.1 to +0.1 eV for Sn, -1.2 to -0.3 eV for Ti, -1.1 to -0.3 eV for Cr, +0.3 to +0.4 eV for Fe and +0.2 to +0.9 eV for Co (at most 0.3%), and no other element was tested. A distance between such a line and another element's has that error too, and shifts between like compounds should be surer. On the molecules by which we chose the PAW files, r²SCAN's shifts differed on average from those of all-electron PySCF, whose whole core relaxes, by 0.03 eV for O (2%; 8 molecules; 0.05 eV in the final-state part alone) and 0.14 eV for Zn (6%; 3 molecules; 0.29 eV in the final-state part alone). In tests on a few insulators and semiconductors, a line moved by 0.03 eV on average and 0.16 at most with the holes twice as far apart, at the same coverage (21 holes, in PBEsol); by 0.03 eV on average and 0.10 at most with a thicker slab (9 holes, in PBEsol); by 0.01 eV on average and 0.08 at most with a finer k-mesh (15 holes, in PBEsol); by 0.03 eV on average and 0.13 at most with a cutoff of 600 eV and exact projectors (9 holes, in r²SCAN). Between our thin slabs of one compound, the distance of the substrate's own lines from each other varies by up to about 0.4 eV (0.7 in SrTiO₃). A line also depends on its structure: bonds 0.02 Å shorter moved one molecule's Hf 4f by 0.22 eV.", "substrate": {"about": "Its own lines are of a hole on one atom near the clean slab's middle, which is only 5 Å under its outermost atoms, moved by their initial-state shifts to the mean of that element's atoms there.", "binding_energy_eV": {"Zn 2p3/2": {"r²SCAN": 1026.1, "HSE06": 1026.16, "PBEsol": 1026.03}, "O 1s": {"r²SCAN": 535.47, "HSE06": 535.37, "PBEsol": 535.62}}, "electronic_permittivity_in_the_slab's_middle_in_r²SCAN": 4.7}, "lines": [{"line": "O 1s", "atom": "O1", "which_is": "O bonded to 3 Zn", "atoms_like_it_with_itself": 8, "bond_lengths_ang": {"Zn": [1.84, 1.91, 1.91]}, "height_over_the_clean_face's_outermost_heavy_atom_ang": 0.0, "binding_energy_eV": {"r²SCAN": 534.74, "HSE06": 534.64, "PBEsol": 534.94}, "shifts": [{"from": "the substrate's own line", "eV": {"r²SCAN": -0.73, "HSE06": -0.74, "PBEsol": -0.68}, "initial-state_part_in_r²SCAN_eV": -0.9, "final-state_part_in_r²SCAN_eV": 0.17}], "in_r²SCAN": {"bader_charge_without_and_with_the_hole_e": [-1.22, -0.76], "correction_for_the_hole's_images_already_included_eV": 2.3}}, {"line": "Zn 2p3/2", "atom": "Zn2", "which_is": "Zn bonded to 3 O", "atoms_like_it_with_itself": 8, "bond_lengths_ang": {"O": [1.84, 1.91, 1.91]}, "height_over_the_clean_face's_outermost_heavy_atom_ang": -0.3, "binding_energy_eV": {"r²SCAN": 1026.92, "HSE06": 1027.04, "PBEsol": 1026.81}, "shifts": [{"from": "the substrate's own line", "eV": {"r²SCAN": 0.82, "HSE06": 0.88, "PBEsol": 0.78}, "initial-state_part_in_r²SCAN_eV": 0.8, "final-state_part_in_r²SCAN_eV": 0.02}], "in_r²SCAN": {"bader_charge_without_and_with_the_hole_e": [1.22, 1.78], "correction_for_the_hole's_images_already_included_eV": 2.27}}, {"line": "Zn 2p3/2", "atom": "Zn3", "which_is": "Zn bonded to 4 O", "atoms_like_it_with_itself": 8, "bond_lengths_ang": {"O": [1.91, 1.91, 1.97, 2.05]}, "height_over_the_clean_face's_outermost_heavy_atom_ang": -0.8, "binding_energy_eV": {"r²SCAN": 1025.75, "HSE06": 1025.8, "PBEsol": 1025.74}, "shifts": [{"from": "the substrate's own line", "eV": {"r²SCAN": -0.35, "HSE06": -0.36, "PBEsol": -0.29}, "initial-state_part_in_r²SCAN_eV": -0.46, "final-state_part_in_r²SCAN_eV": 0.11}], "in_r²SCAN": {"bader_charge_without_and_with_the_hole_e": [1.27, 1.87], "correction_for_the_hole's_images_already_included_eV": 2.26}}, {"line": "O 1s", "atom": "O4", "which_is": "O bonded to 4 Zn", "atoms_like_it_with_itself": 8, "bond_lengths_ang": {"Zn": [1.91, 1.91, 1.97, 2.02]}, "height_over_the_clean_face's_outermost_heavy_atom_ang": -1.0, "binding_energy_eV": {"r²SCAN": 535.83, "HSE06": 535.76, "PBEsol": 535.99}, "shifts": [{"from": "the substrate's own line", "eV": {"r²SCAN": 0.37, "HSE06": 0.39, "PBEsol": 0.38}, "initial-state_part_in_r²SCAN_eV": 0.25, "final-state_part_in_r²SCAN_eV": 0.12}], "in_r²SCAN": {"bader_charge_without_and_with_the_hole_e": [-1.25, -0.8], "correction_for_the_hole's_images_already_included_eV": 2.24}}], "agreement_of_the_functionals": {"shifts_whose_sign_they_agree_on": 4, "shifts_whose_sign_they_disagree_on": 0, "their_mean_span": "0.06 eV, or 11% of the shifts' mean size"}, "structure": {"about": "In Å, with z along the outward normal. The atoms with lines are numbered, and the slab's nearest atoms follow.", "cell_ang": [[12.903, 0.0, 0.0], [0.0, 10.392, 0.0], [0.0, 0.0, 20.0]], "atoms": ["O1 0.00 0.00 0.00", "Zn2 3.23 -1.81 -0.34", "Zn3 -1.61 5.80 -0.82", "O4 -1.61 2.57 -0.96", "Zn 0.00 -1.81 -0.34", "O 3.23 0.00 0.00", "Zn -1.61 0.60 -0.82", "Zn 1.61 0.60 -0.81", "O 4.84 -2.63 -0.96", "O 1.61 -2.63 -0.96", "Zn -3.22 3.39 -0.34", "Zn 0.00 3.38 -0.34", "O -3.22 5.20 0.00", "O 0.00 5.19 0.00", "O -1.61 7.76 -0.96", "Zn -1.61 3.21 -2.87", "O -1.61 5.16 -2.76", "Zn 4.84 0.60 -0.81", "Zn 4.84 -1.99 -2.87", "Zn 1.62 -1.99 -2.87", "O -1.61 -0.03 -2.76", "O 1.61 2.57 -0.96", "O -3.22 -0.01 0.00", "O 1.62 -0.03 -2.76", "O -4.84 2.57 -0.96", "Zn 6.45 -1.81 -0.34", "O -3.22 2.56 -3.75", "O 0.00 2.56 -3.75"]}, "run_times": ["the ground state of a slab in VASP, in PBEsol and then r²SCAN and then HSE06, with its answer to a field (128 atoms): 3,784 s on 16 vCPUs (AMD EPYC).", "a core hole of a slab in VASP, in PBEsol and then r²SCAN and then HSE06, 6 runs (128 atoms): 1,400 to 2,281 s each on 16 vCPUs (AMD EPYC, Intel Xeon)."]}